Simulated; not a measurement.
{"formula": "GdRh", "space_group": "Pm-3m", "property": "relaxed structure and ground state", "method": {"name": "r²SCANh", "program": "dft", "in_general": "The crystal is relaxed with density functional theory in a plane-wave PAW code, using r²SCANh, a hybrid of r²SCAN with a tenth of exact exchange, with spin. DFT starts from a learned potential's guess (PET-MAD or PET-OMat) where that lies near the starting structure, and from the starting structure too where the guess goes far. A few collinear magnetic orders are tried wherever a moment survives, and the relaxation keeps the starting symmetry unless such an order lowers it. All this is at 0 K, for perfectly ordered crystals, without zero-point energy, spin–orbit coupling, a Hubbard U or long-range dispersion forces. Here r²SCAN relaxes each crystal first and searches its magnetic orders. r²SCANh then relaxes it again on a coarser k-mesh, and its energy is corrected to the usual mesh by the change that r²SCAN shows between the two. That leaves an error of about 2 meV per atom in an insulator, and up to 20 in a metal. Where both functionals give a crystal no moments and a gap of over 0.15 eV, and r²SCAN shows that the coarser mesh displaces its structure, that is corrected in the same way.", "caveats": ["In a magnetic alloy or element, r²SCANh has several states of the d orbitals, and one of lower symmetry may lie below this one. In our tests in HSE06 one did in four of eight such metals, by 0.04 to 0.21 eV per atom."]}, "notes": ["In a magnetic alloy or element, r²SCANh has several states of the d orbitals, and one of lower symmetry may lie below this one. In our tests in HSE06 one did in four of eight such metals, by 0.04 to 0.21 eV per atom.", "r²SCANh began from r²SCAN's result, and ran on a coarser k-mesh. Its energy is corrected to the usual mesh by the change that r²SCAN shows between the two, which in a metal leaves it uncertain by 5 to 20 meV per atom."], "structure": {"cell": {"a": 3.454}, "sites": [["Gd", "1a", 0, 0, 0], ["Rh", "1b", 0.5, 0.5, 0.5]], "relaxed_in": "r²SCANh", "starting_structure": "a measured one from the Crystallography Open Database", "before_relaxation": {"space_group": "Pm-3m", "cell": {"a": 3.435}, "sites": [["Gd", "1a", 0, 0, 0], ["Rh", "1b", 0.5, 0.5, 0.5]]}}, "values": {"volume_Å3_per_atom": 20.6, "density_g_per_cm3": 10.49, "formation_energy_eV_per_atom": -0.846, "band_gap_eV": 0.0, "magnetic_order": "ferrimagnetic", "net_spin_moment_μB_per_formula_unit": 6.88, "largest_atomic_spin_moment_μB": 7.15}, "measured": ["Measured at an unlisted temperature: a = 3.435 Å (Zeitschrift für Metallkunde 64, 197, 1973; COD 1523669). The relaxed volume is 1.7% larger."], "notes_on_the_results": {"notes": ["Relaxed GdRh: space group Pm-3m, 2 atoms in the primitive cell, 20.60 Å³ per atom, 10.49 g/cm³", "Neighbours: Gd has 8 Rh at 2.99 Å and 6 Gd at 3.45 Å. Rh has 8 Gd at 2.99 Å and 6 Rh at 3.45 Å.", "Formation energy: −0.846 eV per atom, from ferromagnetic hcp Gd (space group P6_3/mmc) and fcc Rh (space group Fm-3m).", "Magnetism: ferrimagnetic, with a net moment of 6.88 μB per formula unit (μ₀M = 1.947 T). Spins are opposed in all of the Gd–Rh pairs at 2.99 Å and in none of the Gd–Gd pairs at 3.45 Å. The moments within atomic spheres, whose radii are about 0.4 of each atom's shortest bond and so grow with it, are Gd 7.15, Rh −0.59 μB. This order is the lowest that a search in r²SCAN found from ten collinear starts. In r²SCAN itself, the best order with opposed spins lies 12.2 meV per Gd above parallel spins.", "r²SCAN had relaxed the crystal to 20.48 Å³ per atom.", "Band gap (r²SCANh): none, so it is a metal."]}, "run_times": {"this_calculation": ["r²SCAN single point, 14 runs (spin-polarised): from 3 s (2 atoms, 256 k-points) to 83 s (8 atoms, 432 k-points, light settings) on 4 vCPUs (AMD EPYC), summing to 6.4 min.", "r²SCAN single point (8 atoms, 432 k-points, spin-polarised, light settings): 44 s on 16 vCPUs (Intel Xeon).", "r²SCAN relaxation, 2 runs (2 atoms, spin-polarised): 17 s (2,000 k-points, 4 steps) and 22 s (5,324 k-points, 2 steps) on 4 vCPUs (AMD EPYC).", "r²SCAN relaxation (4 atoms, 2,662 k-points, spin-polarised, 6 steps): 56 s on 16 vCPUs (AMD EPYC).", "r²SCANh single point, 4 runs (spin-polarised): from 54 s (2 atoms, 1,024 k-points) to 2.0 min (4 atoms, 512 k-points) on 16 vCPUs (AMD EPYC), summing to 5.6 min.", "PBEsol+U single point, 4 runs (spin-polarised): from 2 s (2 atoms, 54 k-points) to 3 s (4 atoms, 45 k-points) on 4 vCPUs (AMD EPYC), summing to 9 s.", "PBEsol+U search for the lowest filling of the orbitals, 2 runs (spin-polarised, light settings): 1 s (2 atoms, 54 k-points) and 2 s (4 atoms, 45 k-points) on 4 vCPUs (AMD EPYC).", "r²SCANh relaxation (2 atoms, 1,024 k-points, spin-polarised, 4 steps): 2.2 min on 16 vCPUs (AMD EPYC).", "Together these used 3.0 vCPU-hours."]}}